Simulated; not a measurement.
{"formula": "K3Fe2O4", "space_group": "Fdd2", "property": "lattice thermal conductivity", "of": {"temperature_K": 300}, "method": {"name": "the phonons' Boltzmann equation with three-phonon, four-phonon and isotope scattering but none by spins, and wave-like tunnelling between branches, on forces from r²SCAN+U", "program": "The DFT code, phono3py 4.13 and FourPhonon 1.3, with our own scripts for the force constants", "known_error": "In our test of r²SCAN near 300 K on 7 crystals with such strongly damped phonons, it was typically a factor of 1.4 from the measured value, and mostly too low. None of those was a metal or a magnet, or held hydrogen."}, "notes": ["The conductivity is a mean over directions, for the perfect lattice as it is at 0 K, whether or not that survives to this temperature.", "The force constants were fitted to the forces in 78 randomly displaced supercells, with Born charges found by perturbation theory with PBEsol+U, on the crystal as relaxed in that, with a U of 3.5 eV on Fe.", "The forces are those of the ferrimagnetic state that was calculated, at 0 K. Heat that the spins carry is left out, and so is their scattering of phonons. That scattering would lower the lattice's part, above all where the spins are disordered. In our test at 300 K, MnF₂, MnO and MnTe, and NiO and Fe₂O₃ with a U, came out at 0.7 to 1.4 times their measured conductivities, but Cr₂O₃ at 3.4 times.", "The strongest bonds set the cubic forces' share, which says little of a loosely held atom.", "The carriers' medians are weighted by the heat that each mode carries, and that of the free path needn't be the product of the other two. These medians follow whichever modes still carry the heat, so more scattering can raise them.", "Branches are counted from the lowest at each wavevector.", "The phonons' mesh has 420 wavevectors, and a listed mode's share of the heat is that of all its equivalent wavevectors together. The modes nearest Γ also stand for the longer waves that the mesh misses, so their shares, and those of the lowest frequencies, depend on the mesh. The four-phonon rates are sampled at random, so the lifetime and share of a mode that is scattered mostly that way can be far off.", "Tunnelling between branches is in the conductivity, and is left out of the shares of the heat and of the medians.", "An element's sites are numbered in the order in which the structure lists them.", "The heat capacity and the diffusivity too are the vibrations' alone.", "Wavevectors q are in the reciprocal axes of the conventional cell.", "The remaining notes are on the crystal's structure and ground state.", "In our tests on oxides, the gap in r²SCAN with a U missed measured ones by 0.5 eV on average, and was about as often too wide as too narrow.", "r²SCAN+U can choose the wrong magnetic order, or give one to a crystal that really has none.", "With a U, an order of the d orbitals can distort a crystal far more than it really does."], "caution": "Some of these results are doubtful; see the notes after them.", "values": {"conductivity_W_per_m_K": 1.6, "conductivity_by_axis_W_per_m_K": {"a": 1.8, "b": 2.0, "c": 1.2}, "isotopically_pure_conductivity_W_per_m_K": 1.6, "conductivity_in_100_nm_grains_W_per_m_K": 1.4, "conductivity_by_axis_within_one_100_nm_grain_W_per_m_K": {"a": 1.6, "b": 1.7, "c": 1.1}, "frequency_below_which_heat_is_carried_in_100_nm_grains_cm-1": {"50%": 65, "90%": 167}, "percent_of_heat_by_the_lowest_three_branches_in_100_nm_grains": 48, "lattice_thermal_diffusivity_mm2_per_s": 0.73, "isochoric_heat_capacity_MJ_per_m3_K": 2.23, "heat_carriers": {"median_free_path_nm": 7.1, "median_speed_km_per_s": 2.5, "median_lifetime_ps": 2.8, "percent_of_heat_capacity_that_carries_half_the_heat": 1.2}, "frequency_below_which_heat_is_carried_cm-1": {"50%": 58, "90%": 155}, "percent_of_heat_by_frequency_cm-1": {"0 to 25": 7, "25 to 50": 32, "50 to 75": 27, "75 to 100": 11, "100 to 125": 8, "125 to 150": 5, "150 to 175": 3, "175 to 200": 2, "200 to 225": 1, "225 to 250": 1, "over 250": 5}, "percent_of_heat_by_branch": {"1": 16, "2": 22, "3": 16, "4": 10, "5": 9, "6": 3, "7 to 54": 24}, "modes_that_carry_the_most_heat": [{"branch": 3, "at": "q = (0, 1/5, 0)", "equivalent_wavevectors": 2, "frequency_cm-1": 34, "speed_km_per_s": 5.6, "lifetime_ps": 16, "percent_of_heat": 4.2}, {"branch": 3, "at": "q = (0, 0, 1/3)", "equivalent_wavevectors": 2, "frequency_cm-1": 36, "speed_km_per_s": 5.4, "lifetime_ps": 12, "percent_of_heat": 3.4}, {"branch": 2, "at": "q = (1/7, 0, 0)", "equivalent_wavevectors": 2, "frequency_cm-1": 26, "speed_km_per_s": 3.2, "lifetime_ps": 21, "percent_of_heat": 2.7}, {"branch": 4, "at": "q = (1/7, 1/5, 0)", "equivalent_wavevectors": 4, "frequency_cm-1": 56, "speed_km_per_s": 4.6, "lifetime_ps": 6.3, "percent_of_heat": 2.6}, {"branch": 2, "at": "q = (1/7, 1/5, 0)", "equivalent_wavevectors": 4, "frequency_cm-1": 32, "speed_km_per_s": 2.9, "lifetime_ps": 15, "percent_of_heat": 2.4}, {"branch": 2, "at": "q = (0, 1/5, 0)", "equivalent_wavevectors": 2, "frequency_cm-1": 19, "speed_km_per_s": 3.2, "lifetime_ps": 27, "percent_of_heat": 2.2}, {"branch": 2, "at": "q = (1/7, 1/5, 1/3)", "equivalent_wavevectors": 8, "frequency_cm-1": 36, "speed_km_per_s": 2.8, "lifetime_ps": 7.7, "percent_of_heat": 1.9}, {"branch": 1, "at": "q = (1/7, 0, 0)", "equivalent_wavevectors": 2, "frequency_cm-1": 24, "speed_km_per_s": 2.9, "lifetime_ps": 17, "percent_of_heat": 1.8}], "heat_capacity_weighted_anharmonic_linewidth_percent_of_frequency": 4.0, "cubic_forces_at_classical_thermal_displacements_percent_of_harmonic": 23, "four_phonon_percent_of_heat_carrying_phonons_scattering": 18, "tunnelling_percent_of_conductivity": 27}, "structure": {"cell": {"a": 5.985, "b": 11.438, "c": 16.758}, "sites": [["K", "8a", 0, 0, 0], ["K", "8a", 0, 0, 0.218], ["K", "8a", 0, 0, 0.606], ["Fe", "8a", 0, 0, 0.414], ["Fe", "8a", 0, 0, 0.8001], ["O", "16b", 0.0159, 0.1825, 0.1121], ["O", "16b", 0.1201, 0.1188, 0.7343]], "relaxed_in": "r²SCAN+U (U = 2.5 eV on Fe)", "starting_structure": "a measured one from the Crystallography Open Database"}, "ground_state": {"method": "r²SCAN+U", "program": "dft", "energy_above_hull_meV_per_atom": 36, "magnetic_order": "ferrimagnetic"}, "notes_on_the_results": {"notes": ["The conductivity would be 21% higher without four-phonon scattering, and 2% higher in the relaxation-time approximation.", "Our own correction for the longest sound waves, which phono3py's mesh samples poorly, gives 9% of the conductivity.", "The grains' walls are taken to scatter every phonon. The conductivity in grains includes 0.45 W/(m K) of tunnelling, which was calculated again with the walls' scattering added to the modes' widths. The values by axis within one grain include tunnelling.", "Tunnelling isn't calculated again for the mean values without four-phonon scattering and with one isotope of each element, but is held at 0.45 W/(m K).", "By the fitted force constants, the lowest optical mode at Γ is 39 cm⁻¹, with 65% of its kinetic energy on K (46% on K3 and 10% on K1) and 27% on O (17% on O2 and 10% on O1); and the lowest mode of the waves that double the cell, at the zone-boundary point q = (0, 0, 1), is 32 cm⁻¹, with 72% of its kinetic energy on K (66% on K3), 14% on O (11% on O2) and 14% on Fe. Under 40 cm⁻¹ the fit can be off by tens of cm⁻¹, and can hide a weak instability. A mode can be low because its atoms are heavy, so these shares needn't show which atom is held most loosely.", "At 300 K its phonons are strongly damped. Heat then also shifts their frequencies, which is left out, and can change the value by a third or more.", "A separate calculation of its harmonic spectrum, by frozen waves, found no imaginary mode at its own wavevectors.", "The remaining notes are on the crystal's structure and ground state.", "The crystal's relaxation began in space group Fddd with 18 atoms in the primitive cell, and didn't keep that symmetry.", "The lowest calculated mixture of competing phases rests on the fitted energy of Fe, with which that metal's compounds are usually off by 0.1 eV for each of its atoms, and seldom by over 0.3. Alloys and other metal-rich compounds of Fe are left out in r²SCAN+U, and one of them might lower the mixture."]}, "run_times": {"this_property": ["Drawing of randomly displaced supercells: 2 s on 4 vCPUs (AMD EPYC).", "r²SCAN+U single point, 82 runs (spin-polarised): from 28 s (54 atoms, 2×2×2 k-mesh) to 2.6 min (90 atoms, 12 k-points) on 16 vCPUs, summing to 96 min.", "PBEsol+U single point, 5 runs (18 atoms, spin-polarised): from 14 s (24 k-points, light settings) to 58 s (160 k-points) on 4 vCPUs (AMD EPYC), summing to 2.2 min.", "PBEsol+U search for the lowest filling of the orbitals, 2 runs (18 atoms, 12 k-points, spin-polarised, light settings): 15 to 45 s each on 4 vCPUs (AMD EPYC).", "PBEsol+U relaxation (18 atoms, 32 k-points, spin-polarised, 8 steps): 53 s on 4 vCPUs (AMD EPYC).", "PBEsol+U single point with band energies, 2 runs (18 atoms, 160 k-points, spin-polarised): 17 s (bands at 10 k-points) and 28 s (bands at 44 k-points) on 16 vCPUs (AMD EPYC).", "PBEsol+U DFPT permittivity and Born charges with their ground state (18 atoms, 75 k-points, further k-points of its own for the field's response, spin-polarised): 2.2 min on 16 vCPUs (AMD EPYC).", "phono3py and FourPhonon, phonon Boltzmann transport with three-phonon scattering and randomly sampled four-phonon processes, after a fit of force constants to given forces (18 atoms, 420 three-phonon q-points): 5.8 min on 16 vCPUs (AMD EPYC).", "Together these used 28 vCPU-hours."]}}